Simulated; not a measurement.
{"formula": "In2PaCl6", "space_group": "P2_1/c", "property": "effective masses", "method": {"name": "r²SCAN+rVV10 without spin–orbit coupling or phonons, as the bare bands' conductivity masses, averaged over each edge's carriers at 300 K", "program": "The DFT code and BoltzTraP2 26.3.1"}, "notes": ["A carrier's mass is the harmonic mean over directions.", "The distance to the next band is the least at one k-point, among the states within 0.1 eV of the edge.", "The moments are held in their order, which a real crystal may have lost at 300 K. Another order, even of nearly the same energy, can halve or double a heavy mass.", "Values are capped at 50 mₑ. A heavier mass is only rough, and the interpolation's noise can make it far too light.", "In reality an actinide's 5f bands are much changed by spin–orbit coupling and by correlation, which are left out, so the figures for any edge that is made of them are only a rough guide.", "Coordinates of k are in the reciprocal axes of the conventional cell.", "The remaining notes are on the crystal's structure and ground state.", "Few compounds of Pa have been made, so a missing competing phase is likelier than usual.", "A partly filled 5f shell has several states in r²SCAN, and a calculation can end in one that is up to 0.1 eV per atom above the lowest, with another gap and another ranking of the magnetic orders.", "r²SCAN puts the filled 5f levels of protactinium too high and the empty ones too low, so the real gap may be much wider than r²SCAN's, as it was by 1.5 to 2 eV in our tests of three dioxides.", "With spin–orbit coupling a gap in r²SCAN+rVV10 is usually too narrow, so it needn't be nearer the real one than the gap without.", "r²SCAN+rVV10 can choose the wrong magnetic order, or give one to a crystal that really has none."], "caution": "Some of these results are doubtful; see the notes after them.", "structure": {"cell": {"a": 7.211, "b": 7.42, "c": 12.387, "beta": 124.68}, "sites": [["In", "4e", 0.2716, 0.0683, 0.7593], ["Pa", "2a", 0, 0, 0], ["Cl", "4e", 0.1734, 0.0103, 0.254], ["Cl", "4e", 0.2367, 0.7062, 0.039], ["Cl", "4e", 0.3375, 0.1972, 0.0359]], "relaxed_in": "r²SCAN+rVV10", "starting_structure": "a calculated one from the Alexandria database"}, "values": {"electron_mass_mₑ": 32, "electron_masses_by_direction_mₑ": {"along a": 20, "along b": 28, "normal to the ab plane": "over 50"}, "electron_density_of_states_mass_mₑ": 13, "effective_density_of_conduction_states_at_300_K_per_cm3": 1.2e+21, "conduction_bottom_at": "zone-boundary point k = (0.5, 0, 0)", "distance_to_the_next_conduction_band_of_its_spin_eV": 0.0, "hole_mass_mₑ": "over 50", "hole_masses_by_direction_mₑ": {"along a": "over 50", "along b": "over 50", "normal to the ab plane": "over 50"}, "hole_density_of_states_mass_mₑ": 17, "effective_density_of_valence_states_at_300_K_per_cm3": 1.7e+21, "valence_top_at": "zone-boundary point k = (0, 0, 0.5)", "distance_to_the_next_valence_band_of_its_spin_eV": 1.75}, "ground_state": {"method": "r²SCAN+rVV10", "program": "dft", "energy_above_hull_meV_per_atom": 4, "magnetic_order": "antiferromagnetic", "kind_of_order_is_decided_in_this_method": false}, "notes_on_the_results": {"notes": ["Electrons, whose edge lies at the zone-boundary point k = (0.5, 0, 0): 19.8 mₑ along a, 28.3 along b and 130 normal to the ab plane, with a harmonic mean of 32.0. Their density-of-states mass, with all bands and valleys, is 13.5 mₑ. At the edge's own wavevector, the next band of its spin lies 0.04 eV higher. Among the states within 0.1 eV of the edge, that vertical distance falls to zero.", "Holes, whose edge lies at the zone-boundary point k = (0, 0, 0.5): 86 mₑ along a, 99 along b and 670 normal to the ab plane, with a harmonic mean of 130. Their density-of-states mass, with all bands and valleys, is 16.5 mₑ. At the edge's own wavevector, the next band of its spin lies 2.17 eV lower. Among the states within 0.1 eV of the edge, that vertical distance falls to about 1.75 eV.", "The gap of these bands, 1.32 eV, is well under HSE06's, 3.26, so their edges may be other states than the real ones, or have other shapes.", "The remaining notes are on the crystal's structure and ground state.", "The crystal's relaxation moved far from the starting structure.", "The ground state's moments on protactinium are the spins alone, without the orbital moments that spin–orbit coupling brings. The real moments on protactinium, and their order, may be quite different, or they may vanish.", "The magnetic order is undecided, since the lowest states are too close to rank with confidence. The spins lie 7.2 Å or more apart and hardly couple, so they would be paramagnetic at all but the lowest temperatures.", "The gap depends on the order: in r²SCAN+rVV10 and on the same k-points, another state, with a net moment of 1.0 μB per formula unit, has a gap that is 0.07 eV narrower."], "on_the_method": {"known_error": "We have no test on magnets or on bands as narrow as its electrons' and holes', whose masses depend strongly on the functional, and whose real carriers often hop as small polarons."}}, "run_times": {"this_property": ["r²SCAN+rVV10 single point with band energies, 4 runs (18 atoms, 72 k-points, spin-polarised): from 42 s (bands at 50 k-points) to 2.6 min (bands at 320 k-points) on 16 vCPUs (Intel Xeon), summing to 7.4 min.", "BoltzTraP2, band interpolation and Boltzmann transport (18 atoms, 20 bands, 198 irreducible k-points): 5 s on 4 vCPUs (AMD EPYC).", "Together these used 2.0 vCPU-hours."]}}